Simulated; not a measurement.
{"formula": "Ba2YSbO6", "space_group": "Fm-3m", "property": "band gap's change with temperature", "method": {"name": "the non-adiabatic theory of Allen, Heine and Cardona, with r²SCAN's electrons and harmonic phonons from displaced atoms in a supercell, and a learned potential's thermal expansion", "program": "VASP 6.6.1, with our DFT code for the Born charges, the electronic permittivity and the expansion's effect on the gap; UPET 0.3.1 for the learned potentials; phonopy 4.13.0 to test the phonons; and our own scripts for the force constants, the longest polar waves, Fröhlich's estimate and the expansion", "known_error": "In our tests on tetrahedral group IV, III–V and II–VI semiconductors, 12 slopes near 300 K were typically 12% off measurement, mostly too gentle, and 15 zero-point shifts 40% off (most against the values in Miglio et al., arXiv:2011.12765), mostly too large in size, but other crystals may err far more: in LiH the method missed nearly all of the gap's measured fall from 0 to 300 K."}, "notes": ["Each shift, and each change of the cell, is from the static crystal, whose atoms are at rest. A band edge's shift is positive upward in energy. The edges' wave vectors are the ground state's, and a real or warm crystal may order its valleys otherwise. Excitons, spin–orbit coupling and the phonons' anharmonicity are left out.", "The thermal expansion is by the quasi-harmonic approximation to first order, in the learned potential PET-MAD, on a structure that the potential relaxed and DFT didn't. Its strains are put on the cell that is given, and DFT gives their effect on the gap.", "Such potentials' expansions are typically 10 to 20% off measurement, and sometimes far more.", "The phonons were calculated in one supercell, of 80 atoms and with one wave vector for its electrons, and interpolated to a mesh of 14×14×14, with a correction for longer polar waves.", "A broadening of the levels by 20 meV leaves the polar phonons' part of the slope unsure by about 20%, and usually too steep.", "With Sb, spin–orbit coupling can change an edge and its shift.", "Fröhlich's binding, αħω, is what the field of the polar phonons alone would give a carrier at its band edge, and is only for comparison. Its mass is the square of the mean of √m over directions and over the edge's bands, a polar phonon's energy from the edge.", "The gap at 300 K is the ground state's gap without spin–orbit coupling plus the shift, so it has that gap's error.", "The remaining notes are on the crystal's structure and ground state.", "The gap in r²SCAN is typically 20 to 30% too narrow, by our tests."], "caution": "Some of these results are doubtful; see the notes after them.", "structure": {"cell": {"a": 8.434}, "sites": [["Ba", "8c", 0.25, 0.25, 0.25], ["Y", "4a", 0, 0, 0], ["Sb", "4b", 0.5, 0.5, 0.5], ["O", "24e", 0.2639, 0, 0]], "relaxed_in": "r²SCAN", "starting_structure": "a calculated one from the Materials Project"}, "values": {"slope_at_300_K_meV_per_K": -1.47, "zero_point_shift_meV": -596, "shift_at_300_K_meV": -876, "change_from_0_to_300_K_meV": -280, "band_gap_at_300_K_in_r²SCAN_eV": 3.88, "by_vibrations_at_a_fixed_lattice": {"slope_at_300_K_meV_per_K": -1.21, "zero_point_shift_meV": -527, "shift_at_300_K_meV": -758}, "by_thermal_expansion": {"slope_at_300_K_meV_per_K": -0.25, "zero_point_shift_meV": -69, "shift_at_300_K_meV": -119}, "valence_edge_at_a_fixed_lattice": {"at": "Γ", "slope_at_300_K_meV_per_K": 0.44, "zero_point_shift_meV": 240, "shift_at_300_K_meV": 322}, "conduction_edge_at_a_fixed_lattice": {"at": "Γ", "slope_at_300_K_meV_per_K": -0.77, "zero_point_shift_meV": -287, "shift_at_300_K_meV": -435}, "frohlich_coupling": {"hole": 4.6, "electron": 2.2}, "frohlich_binding_meV": {"hole": 256, "electron": 123}, "frohlich_mass_m_e": {"hole": 1.9, "electron": 0.44}, "mean_electronic_permittivity": 4.0, "mean_static_permittivity": 21.6, "mean_polar_phonon_meV": 55, "mean_phonon_meV": 37, "rms_displacement_along_one_axis_pm": {"O": {"0 K": 6.3, "300 K": 10.3}, "Y": {"0 K": 3.2, "300 K": 5.7}, "Sb": {"0 K": 2.7, "300 K": 4.9}, "Ba": {"0 K": 3.7, "300 K": 8.4}}, "volume_change_in_a_learned_potential_percent": {"0 K": 0.59, "300 K": 1.03}}, "measured": ["Measured: static permittivity 25 (cubic)."], "ground_state": {"method": "r²SCAN", "program": "our DFT code", "energy_above_hull_meV_per_atom": 0, "band_gap_eV": 4.76, "band_gap_with_spin_orbit_eV": 4.76, "magnetic_order": "none"}, "notes_on_the_results": {"notes": ["The crystal distorts, or has imaginary modes at rest or under a slight strain, in the learned potential PET-OMAD, which relaxes the structure in place of DFT.", "A second learned potential, PET-OMat, gives its own expansion, likewise of a structure that it relaxed, which moves the gap by −73 meV at 0 K and −131 meV at 300 K, with a slope of −0.294 meV/K.", "Halving that mesh moves the shifts at 0 and 300 K by 31 and 15 meV, and the slope by 0.07 meV/K.", "In VASP's runs for the vibrations, the gap between the wave vectors of the ground state's edges is 4.69 eV before any shift."]}, "run_times": {"this_property": ["Our DFT code, r²SCAN single point, 8 runs (10 atoms): from 5 s (4×4×4 k-mesh) to 8 s (7×7×7 k-mesh) on 4 vCPUs (AMD EPYC), summing to 53 s.", "Our DFT code, r²SCAN DFPT permittivity and Born charges with their ground state (10 atoms, 4×4×4 k-mesh, further k-points of its own for the field's response): 9 s on 4 vCPUs (AMD EPYC 9R45).", "The learned potential PET-OMAD, relaxation, and quasi-harmonic phonons in supercells (10-atom unit cell): 31 s on 4 vCPUs (AMD EPYC).", "The learned potential PET-MAD, relaxation, and quasi-harmonic phonons in supercells (10-atom unit cell): 52 s on 4 vCPUs (AMD EPYC).", "Our DFT code, r²SCAN single point with band energies, 7 runs (10 atoms, 4×4×4 k-mesh, bands at 22 k-points): 6 to 8 s each on 4 vCPUs (AMD EPYC), summing to 48 s.", "The learned potential PET-OMat, relaxation, and quasi-harmonic phonons in supercells (10-atom unit cell): 44 s on 4 vCPUs (AMD EPYC).", "Our DFT code, r²SCAN single point with band energies, 2 runs (10 atoms, 4×4×4 k-mesh): 6 s (bands at 9 k-points) and 6 s (bands at 6 k-points) on 4 vCPUs (AMD EPYC)."]}}